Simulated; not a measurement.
{"material": "amorphous Hf₇₃Si₁₅Bi₁₂ oxide", "family": "optical oxide films and glasses", "design": {"base": "Hf", "second": "Bi", "second_percent": 12, "third": "Si", "third_percent": 15, "fourth": null, "fourth_percent": 0}, "nominal_atomic_percent": {"Bi": 4.08, "Hf": 24.83, "O": 65.99, "Si": 5.1}, "method": "One cell of this glass, which learned potentials quenched from the melt and DFT then relaxed. One cell's values scatter about the glass's. Springs kept the hot anions from pairing. So fast a quench leaves more disorder than a real glass has, and the composition may really crystallise or unmix. VASP then calculated the cells in r²SCAN+rVV10 at one k-point, without spin. A cell counts as relaxed if no force is over 0.15 eV/Å. A learned potential proposes how the ions follow a strain or a field, and directions in which it slides are pinned. That can leave one cell's modulus a fifth too high. The moduli are Voigt's averages, an upper bound. Neighbours are counted within 1.32 times the cation's usual distance to its three nearest anions, and their means are over the cations. The mean bond length averages each kind of bond's median. The formation energy is from the elements' crystals and molecules, whose runs had their own cutoff and k-meshes, with no correction. The electrons' responses are plain r²SCAN's. The spectrum is of independent electrons on a finer mesh, with the empty bands raised by HSE06's shift. Tauc's line is fitted where α is 30,000 to 200,000 per cm, and no gap is given where it ends well below the cells' lowest transitions. The index is at 633 nm, from ε∞ in a finite field, with that spectrum's dispersion.", "check_against_measurements": {"summary": "Against measurements on dense films and bulk glasses of oxides and oxynitrides, this method's mean error, and its root-mean-square error in a change, were: density 1% low and 5% (45 cases); Young's modulus 18% low and 21% (29 cases); index 1% high and 3% (34 cases); dielectric constant κ 3% low and 37% (76 cases); Tauc gap 13% low and 23% (31 cases, and 1 with no value). Over amorphous materials of all sorts, they were 1% high and 2% for 50 bond lengths, and 1% high and 13% for 53 coordination numbers. No formation energy or thermal conductivity was compared.", "properties": {"density": {"bar": "met", "least_change_taken_as_resolved": "12%"}, "Young's modulus": {"bar": "missed, with an error in a change of 21% (23% among films), against a bar of 11% and 64% for predicting no change", "least_change_taken_as_resolved": "26%"}, "refractive index": {"bar": "missed, with an error in a change of 4.1% among films, against a bar of 3.5% and 19% for predicting no change", "least_change_taken_as_resolved": "7%"}, "dielectric constant κ": {"bar": "missed, with an error in a change of 37% (45% among films), against a bar of 15% and 90% for predicting no change", "least_change_taken_as_resolved": "57%"}, "Tauc gap": {"bar": "missed, with an error in a change of 23%, against a bar of 9% and 39% for predicting no change", "least_change_taken_as_resolved": "26%"}, "mean bond length": {"bar": "missed, with an error in a change of 2.7% among films, against a bar of 2% and 22% for predicting no change", "least_change_taken_as_resolved": "4%"}, "mean coordination number": {"bar": "missed, with an error in a change of 13% (15% among films), against a bar of 10% and 69% for predicting no change", "least_change_taken_as_resolved": "17%"}}}, "atoms_in_the_cell": {"Bi": 4, "Hf": 24, "O": 64, "Si": 5}, "density_g_per_cm3": 8.194, "youngs_modulus_gpa": 121.648, "mean_coordination": 6.03, "mean_bond_length_angstrom": 2.088, "formation_energy_ev_per_atom": -3.335, "static_dielectric_constant": 16.271, "refractive_index": 2.04, "tauc_gap_ev": 4.53, "bulk_modulus_gpa": 109.695, "shear_modulus_gpa": 46.248, "electronic_dielectric_constant": 4.026, "hse06_gap_between_levels_at_gamma_ev": 4.691, "failures": [], "structure_from_the_learned_potential": {"cubic_cell_side_angstrom": 10.865, "positions_angstrom": {"Bi": [[1.62, 1.648, 6.479], [3.78, 0.015, 0.361], [0.044, 3.377, 3.413], [5.747, 7.245, 2.792]], "Hf": [[10.04, 6.407, 2.406], [2.159, 9.146, 8.56], [7.627, 4.405, 3.179], [2.152, 4.197, 0.254], [2.472, 6.117, 4.017], [9.977, 10.146, 8.301], [2.634, 5.375, 7.49], [6.62, 4.505, 6.897], [7.688, 7.698, 8.649], [9.023, 4.717, 10.648], [8.331, 6.833, 5.227], [5.002, 10.549, 7.93], [6.936, 2.462, 10.623], [0.256, 6.704, 9.491], [1.732, 0.885, 2.641], [8.88, 2.27, 7.669], [0.112, 1.913, 0.092], [5.172, 7.616, 6.291], [4.621, 3.237, 2.68], [3.905, 2.729, 8.896], [7.71, 9.878, 5.877], [8.353, 1.257, 2.362], [10.496, 4.95, 6.413], [5.228, 5.377, 10.344]], "O": [[0.914, 5.53, 2.795], [9.61, 5.351, 4.395], [0.173, 8.68, 9.335], [6.96, 4.579, 0.138], [9.173, 4.62, 1.846], [5.482, 2.498, 4.429], [8.902, 2.296, 0.564], [6.114, 6.914, 9.513], [3.396, 4.844, 9.368], [2.648, 3.38, 7.287], [1.462, 0.447, 0.626], [3.358, 4.417, 3.582], [3.243, 10.79, 9.076], [2.71, 8.722, 10.615], [4.089, 4.06, 0.807], [0.589, 5.166, 8.181], [7.141, 0.439, 0.693], [0.532, 10.242, 3.787], [1.558, 1.987, 4.386], [3.632, 1.549, 2.248], [4.986, 1.803, 10.371], [4.443, 1.532, 7.467], [10.202, 1.161, 9.148], [2.129, 2.558, 9.975], [1.78, 6.285, 0.06], [0.009, 8.308, 2.629], [9.821, 6.738, 6.51], [6.394, 9.026, 7.401], [2.697, 9.97, 2.769], [2.447, 7.598, 2.256], [6.677, 8.209, 4.967], [8.943, 0.396, 6.824], [8.687, 2.775, 3.717], [4.36, 7.085, 4.453], [9.163, 8.856, 4.651], [4.559, 5.775, 6.858], [10.086, 6.514, 0.446], [7.48, 0.605, 4.313], [5.681, 9.954, 9.815], [8.959, 10.193, 2.416], [1.577, 5.367, 5.679], [9.036, 6.277, 9.183], [0.037, 3.982, 10.548], [5.675, 3.92, 8.722], [7.31, 0.967, 9.055], [8.822, 8.821, 7.278], [6.697, 2.724, 1.985], [10.493, 1.463, 2.242], [7.049, 6.58, 6.983], [5.928, 0.147, 6.041], [8.318, 3.345, 9.276], [2.071, 7.163, 8.313], [0.894, 10.221, 7.43], [5.812, 5.161, 2.6], [8.042, 6.71, 3.059], [1.426, 2.967, 1.669], [10.63, 2.764, 6.641], [7.093, 2.458, 6.444], [6.99, 5.122, 4.996], [1.778, 7.985, 4.614], [8.625, 4.306, 7.014], [8.294, 9.444, 9.773], [3.839, 8.985, 7.196], [4.326, 6.802, 0.718]], "Si": [[1.637, 8.827, 3.268], [9.978, 9.502, 3.402], [6.431, 1.51, 5.242], [2.827, 7.411, 0.671], [7.156, 10.564, 10.112]]}}, "structure_relaxed_by_dft": {"cubic_cell_side_angstrom": 10.839, "positions_angstrom": {"Bi": [[1.657, 1.602, 6.478], [3.76, 10.836, 0.387], [0.048, 3.377, 3.426], [5.775, 7.272, 2.831]], "Hf": [[10.023, 6.399, 2.396], [2.153, 9.13, 8.521], [7.595, 4.408, 3.162], [2.131, 4.195, 0.259], [2.465, 6.102, 4.004], [9.935, 10.118, 8.259], [2.627, 5.36, 7.485], [6.596, 4.497, 6.879], [7.674, 7.677, 8.622], [8.997, 4.697, 10.632], [8.356, 6.829, 5.258], [5.004, 10.531, 7.922], [6.901, 2.469, 10.582], [0.239, 6.689, 9.444], [1.719, 0.898, 2.638], [8.859, 2.267, 7.642], [0.109, 1.907, 0.082], [5.167, 7.591, 6.299], [4.611, 3.228, 2.659], [3.884, 2.708, 8.886], [7.681, 9.865, 5.842], [8.324, 1.271, 2.355], [10.493, 4.911, 6.404], [5.213, 5.363, 10.321]], "O": [[0.927, 5.527, 2.761], [9.627, 5.387, 4.404], [0.159, 8.666, 9.286], [6.951, 4.586, 0.162], [9.177, 4.603, 1.863], [5.467, 2.515, 4.417], [8.869, 2.319, 0.552], [6.078, 6.894, 9.443], [3.383, 4.827, 9.354], [2.641, 3.367, 7.289], [1.456, 0.436, 0.62], [3.346, 4.403, 3.571], [3.234, 10.781, 9.046], [2.676, 8.706, 10.573], [4.079, 4.042, 0.795], [0.606, 5.12, 8.176], [7.131, 0.443, 0.687], [0.525, 10.232, 3.784], [1.591, 1.965, 4.381], [3.631, 1.539, 2.224], [4.958, 1.764, 10.352], [4.426, 1.535, 7.426], [10.153, 1.151, 9.129], [2.107, 2.541, 9.964], [1.762, 6.272, 0.049], [0.021, 8.306, 2.592], [9.835, 6.708, 6.561], [6.382, 9.01, 7.375], [2.698, 9.959, 2.762], [2.454, 7.585, 2.248], [6.662, 8.174, 4.948], [8.907, 0.397, 6.792], [8.644, 2.779, 3.722], [4.347, 7.069, 4.468], [9.146, 8.824, 4.623], [4.571, 5.74, 6.868], [10.054, 6.497, 0.438], [7.452, 0.606, 4.299], [5.671, 9.894, 9.802], [8.93, 10.178, 2.395], [1.597, 5.347, 5.668], [9.001, 6.253, 9.166], [0.039, 3.965, 10.533], [5.669, 3.876, 8.745], [7.259, 0.952, 9.01], [8.794, 8.78, 7.22], [6.666, 2.723, 1.97], [10.458, 1.472, 2.238], [7.047, 6.563, 6.964], [5.904, 0.146, 6.025], [8.285, 3.34, 9.243], [2.053, 7.145, 8.288], [0.885, 10.22, 7.394], [5.783, 5.164, 2.599], [8.016, 6.69, 3.056], [1.428, 2.954, 1.683], [10.62, 2.734, 6.628], [7.066, 2.457, 6.434], [6.998, 5.111, 4.991], [1.753, 7.965, 4.609], [8.609, 4.295, 6.989], [8.289, 9.424, 9.732], [3.834, 8.955, 7.19], [4.317, 6.795, 0.699]], "Si": [[1.641, 8.814, 3.26], [9.956, 9.488, 3.378], [6.403, 1.516, 5.233], [2.814, 7.396, 0.657], [7.138, 10.53, 10.086]]}}, "run_times": ["melt and quench on the learned potential PET-MAD-S 1.6 (with VASP's single points, to correct its pressure), 6 runs (97 to 100 atoms): 5,020 to 6,622 s each on 4 vCPUs (AMD EPYC, Intel Xeon).", "r²SCAN+rVV10 relaxation in VASP, 6 runs (97 to 100 atoms): 252 to 493 s each on 16 vCPUs (AMD EPYC, Intel Xeon).", "r²SCAN response to a field in VASP, 4 runs (97 to 100 atoms): 847 to 1,348 s each on 16 vCPUs (Intel Xeon).", "r²SCAN response to a field in VASP (again, by damped steps, as the Born charges had missed their sum rule), 4 runs (97 to 100 atoms): 1,319 to 1,554 s each on 16 vCPUs (AMD EPYC).", "r²SCAN+rVV10 force constants in VASP, 4 runs (97 to 100 atoms): 418 to 535 s each on 16 vCPUs (AMD EPYC, Intel Xeon).", "r²SCAN+rVV10 elastic constants in VASP, 6 runs (97 to 100 atoms): 749 to 1,390 s each on 16 vCPUs (AMD EPYC, Intel Xeon).", "HSE06 levels in VASP, 4 runs (97 to 100 atoms): 172 to 253 s each on 16 vCPUs (Intel Xeon).", "r²SCAN optical spectrum in VASP, 4 runs (97 to 100 atoms): 739 to 940 s each on 16 vCPUs (AMD EPYC, Intel Xeon)."]}